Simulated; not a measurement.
{"formula": "MnS", "space_group": "F-43m", "property": "magnetic order and moments", "units": {"net spin moment": "μB per formula unit", "spin moment of Mn": "μB"}, "notes": ["An atom's calculated moment is the spin within a sphere whose radius is about 0.4 of its shortest bond. That isn't what is measured: in an ionic crystal it leaves out part of the ion's spin, a tenth in one test. So no difference from a measured moment is worked out.", "The measured volume is a single paper's, mostly at room temperature, and other papers' can differ from it by 1 or 2%.", "A ground state's magnetic order is among collinear orders.", "A ground state's net spin moment is of the spins alone.", "A ground state's spin moment of Mn is of the spin within an atomic sphere.", "A hybrid's magnetic order is among a few collinear orders from r²SCAN's search.", "The starting structure is a measured one from the Crystallography Open Database, with 2 atoms in the primitive cell.", "The ground states with a U are in PBE+U (U = 3.9 eV on Mn).", "Each ground state has the lowest of a few collinear magnetic orders, which needn't be the real crystal's.", "A method without structure_from relaxed the crystal itself. Its time sums all of its runs on this crystal, with any search of magnetic orders. A method with structure_from starts from that ground state, whose runs its time leaves out, and so does one with relaxed_again_from, which then relaxes the crystal by its own method. Runs on elements and free atoms, which many crystals share, are mostly left out too. Machines differ, so like runs' times can differ severalfold. K-points are counted before symmetry."], "calculated": {"the local density approximation": [{"method": "LDA", "program": "our DFT code", "qualified_as": {"magnetic order": "undecided"}, "notes": ["The ground state's runs didn't search the filling of the open d or f shell, so a state of lower energy, perhaps with a gap, may have been missed."], "values": {"magnetic order": "ferromagnetic", "net spin moment": 0.2, "spin moment of Mn": 0.17}, "vCPU_hours": 1.4, "longest_run": "Our DFT code, LDA relaxation (4 atoms, 784 k-points, spin-polarised, 16 steps): 7.2 min on 4 vCPUs (Intel Xeon)"}], "GGAs": [{"method": "AM05", "program": "VASP 6.6.1", "qualified_as": {"net spin moment": "in its own antiferromagnetic order"}, "values": {"magnetic order": "antiferromagnetic", "net spin moment": 0.0, "spin moment of Mn": 3.67}}, {"method": "BLYP", "program": "our DFT code", "qualified_as": {"net spin moment": "in its own antiferromagnetic order"}, "values": {"magnetic order": "antiferromagnetic", "net spin moment": 0.0, "spin moment of Mn": 3.91}, "vCPU_hours": 0.74, "longest_run": "Our DFT code, BLYP relaxation (8 atoms, 75 k-points, spin-polarised, 5 steps): 77 s on 4 vCPUs (Intel Xeon)"}, {"method": "PBE", "program": "our DFT code", "qualified_as": {"net spin moment": "in its own antiferromagnetic order"}, "values": {"magnetic order": "antiferromagnetic", "net spin moment": 0.0, "spin moment of Mn": 3.83}, "vCPU_hours": 0.28, "longest_run": "Our DFT code, PBE relaxation (8 atoms, 75 k-points, spin-polarised, 6 steps): 25 s on 4 vCPUs (AMD EPYC)"}, {"method": "PBEsol", "program": "our DFT code", "qualified_as": {"net spin moment": "in its own antiferromagnetic order"}, "values": {"magnetic order": "antiferromagnetic", "net spin moment": 0.0, "spin moment of Mn": 3.62}, "vCPU_hours": 0.84, "longest_run": "Our DFT code, PBEsol relaxation (2 atoms, 17×17×17 k-mesh, spin-polarised, 4 steps): 76 s on 4 vCPUs (Intel Xeon)"}, {"method": "revPBE", "program": "our DFT code", "qualified_as": {"net spin moment": "in its own antiferromagnetic order"}, "values": {"magnetic order": "antiferromagnetic", "net spin moment": 0.0, "spin moment of Mn": 3.95}, "vCPU_hours": 0.62, "longest_run": "Our DFT code, revPBE single point with band energies (8 atoms, 256 k-points, bands at 39 k-points, spin-polarised): 93 s on 4 vCPUs (Intel Xeon)"}, {"method": "RPBE", "program": "our DFT code", "qualified_as": {"net spin moment": "in its own antiferromagnetic order"}, "values": {"magnetic order": "antiferromagnetic", "net spin moment": 0.0, "spin moment of Mn": 3.98}, "vCPU_hours": 0.51, "longest_run": "Our DFT code, RPBE relaxation (8 atoms, 75 k-points, spin-polarised, 5 steps): 77 s on 4 vCPUs (Intel Xeon)"}], "GGAs with dispersion forces": [{"method": "BEEF-vdW", "program": "VASP 6.6.1", "qualified_as": {"net spin moment": "in its own antiferromagnetic order"}, "values": {"magnetic order": "antiferromagnetic", "net spin moment": 0.0, "spin moment of Mn": 4.02}}, {"method": "optB86b-vdW", "program": "VASP 6.6.1", "qualified_as": {"net spin moment": "in its own antiferromagnetic order"}, "values": {"magnetic order": "antiferromagnetic", "net spin moment": 0.0, "spin moment of Mn": 3.78}}, {"method": "optB88-vdW", "program": "VASP 6.6.1", "qualified_as": {"net spin moment": "in its own antiferromagnetic order"}, "values": {"magnetic order": "antiferromagnetic", "net spin moment": 0.0, "spin moment of Mn": 3.81}}, {"method": "PBE+D3", "program": "our DFT code", "qualified_as": {"net spin moment": "in its own antiferromagnetic order"}, "caution": "Some of these results are doubtful; see the notes after them.", "values": {"magnetic order": "antiferromagnetic", "net spin moment": 0.0, "spin moment of Mn": 3.69}, "vCPU_hours": 0.31, "longest_run": "Our DFT code, PBE+D3 relaxation (2 atoms, 17×17×17 k-mesh, spin-polarised, 5 steps): 53 s on 4 vCPUs (Intel Xeon)", "notes_on_the_results": {"notes": ["D3's coefficients change steeply with this crystal's size, which may have given it a false cell, energy, modulus or magnetic order."]}}, {"method": "rev-vdW-DF2", "program": "VASP 6.6.1", "qualified_as": {"net spin moment": "in its own antiferromagnetic order"}, "values": {"magnetic order": "antiferromagnetic", "net spin moment": 0.0, "spin moment of Mn": 3.76}}, {"method": "revPBE+D3", "program": "our DFT code", "qualified_as": {"net spin moment": "in its own antiferromagnetic order"}, "caution": "Some of these results are doubtful; see the notes after them.", "values": {"magnetic order": "antiferromagnetic", "net spin moment": 0.0, "spin moment of Mn": 3.69}, "vCPU_hours": 1.1, "longest_run": "Our DFT code, revPBE+D3 relaxation (8 atoms, 60 k-points, spin-polarised, 8 steps): 95 s on 4 vCPUs (Intel Xeon)", "notes_on_the_results": {"notes": ["D3's coefficients change steeply with this crystal's size, which may have given it a false cell, energy, modulus or magnetic order."]}}, {"method": "rVV10", "program": "VASP 6.6.1", "qualified_as": {"net spin moment": "in its own antiferromagnetic order"}, "values": {"magnetic order": "antiferromagnetic", "net spin moment": 0.0, "spin moment of Mn": 3.76}}, {"method": "vdW-DF-cx", "program": "VASP 6.6.1", "qualified_as": {"net spin moment": "in its own antiferromagnetic order"}, "values": {"magnetic order": "antiferromagnetic", "net spin moment": 0.0, "spin moment of Mn": 3.75}}, {"method": "vdW-DF2", "program": "VASP 6.6.1", "qualified_as": {"net spin moment": "in its own antiferromagnetic order"}, "values": {"magnetic order": "antiferromagnetic", "net spin moment": 0.0, "spin moment of Mn": 3.93}}, {"method": "vdW-DF3-opt2", "program": "VASP 6.6.1", "qualified_as": {"net spin moment": "in its own antiferromagnetic order"}, "values": {"magnetic order": "antiferromagnetic", "net spin moment": 0.0, "spin moment of Mn": 3.73}}], "meta-GGAs": [{"method": "LAK", "program": "VASP 6.6.1", "qualified_as": {"net spin moment": "in its own antiferromagnetic order"}, "values": {"magnetic order": "antiferromagnetic", "net spin moment": 0.0, "spin moment of Mn": 4.24}}, {"method": "MS2", "program": "VASP 6.6.1", "qualified_as": {"net spin moment": "in its own antiferromagnetic order"}, "values": {"magnetic order": "antiferromagnetic", "net spin moment": 0.0, "spin moment of Mn": 4.07}}, {"method": "OFR2", "program": "VASP 6.6.1", "qualified_as": {"net spin moment": "in its own antiferromagnetic order"}, "values": {"magnetic order": "antiferromagnetic", "net spin moment": 0.0, "spin moment of Mn": 3.87}}, {"method": "revTPSS", "program": "VASP 6.6.1", "qualified_as": {"net spin moment": "in its own antiferromagnetic order"}, "values": {"magnetic order": "antiferromagnetic", "net spin moment": 0.0, "spin moment of Mn": 3.93}}, {"method": "r²SCAN", "program": "our DFT code", "qualified_as": {"net spin moment": "in its own antiferromagnetic order"}, "values": {"magnetic order": "antiferromagnetic", "net spin moment": 0.0, "spin moment of Mn": 4.12}, "vCPU_hours": 0.4, "longest_run": "Our DFT code, r²SCAN relaxation (8 atoms, 75 k-points, spin-polarised, 5 steps): 51 s on 4 vCPUs (Intel Xeon)"}, {"method": "r²SCAN+D3", "program": "our DFT code", "qualified_as": {"net spin moment": "in its own antiferromagnetic order"}, "values": {"magnetic order": "antiferromagnetic", "net spin moment": 0.0, "spin moment of Mn": 4.09}, "vCPU_hours": 0.8, "longest_run": "Our DFT code, r²SCAN+D3 relaxation (8 atoms, 75 k-points, spin-polarised, 6 steps): 2.4 min on 4 vCPUs (Intel Xeon)"}, {"method": "r²SCAN+D4", "program": "our DFT code", "qualified_as": {"net spin moment": "in its own antiferromagnetic order"}, "values": {"magnetic order": "antiferromagnetic", "net spin moment": 0.0, "spin moment of Mn": 4.1}, "vCPU_hours": 0.59, "longest_run": "Our DFT code, r²SCAN+D4 relaxation (8 atoms, 75 k-points, spin-polarised, 6 steps): 99 s on 4 vCPUs (Intel Xeon)"}, {"method": "r²SCAN+rVV10", "program": "our DFT code", "qualified_as": {"net spin moment": "in its own antiferromagnetic order"}, "values": {"magnetic order": "antiferromagnetic", "net spin moment": 0.0, "spin moment of Mn": 4.09}, "vCPU_hours": 1.0, "longest_run": "Our DFT code, r²SCAN+rVV10 relaxation (8 atoms, 75 k-points, spin-polarised, 6 steps): 4.1 min on 4 vCPUs (Intel Xeon)"}, {"method": "SCAN", "program": "VASP 6.6.1", "qualified_as": {"net spin moment": "in its own antiferromagnetic order"}, "values": {"magnetic order": "antiferromagnetic", "net spin moment": 0.0, "spin moment of Mn": 4.11}}], "functionals with a Hubbard U": [{"method": "PBE+U", "program": "our DFT code", "qualified_as": {"net spin moment": "in its own antiferromagnetic order"}, "values": {"magnetic order": "antiferromagnetic", "net spin moment": 0.0, "spin moment of Mn": 4.33}, "vCPU_hours": 0.16, "longest_run": "Our DFT code, PBE+U single point with band energies (8 atoms, 256 k-points, bands at 38 k-points, spin-polarised): 29 s on 4 vCPUs (AMD EPYC)"}], "hybrid functionals": [{"method": "B3LYP", "program": "our DFT code", "qualified_as": {"net spin moment": "in its own antiferromagnetic order"}, "values": {"magnetic order": "antiferromagnetic", "net spin moment": 0.0, "spin moment of Mn": 4.27}, "vCPU_hours": 2.2, "longest_run": "Our DFT code, B3LYP relaxation (8 atoms, 32 k-points, spin-polarised, 5 steps): 2.5 min on 16 vCPUs (Intel Xeon)"}, {"method": "HSE06", "program": "our DFT code", "qualified_as": {"net spin moment": "in its own antiferromagnetic order"}, "values": {"magnetic order": "antiferromagnetic", "net spin moment": 0.0, "spin moment of Mn": 4.3}, "vCPU_hours": 3.7, "longest_run": "Our DFT code, HSE06 relaxation (8 atoms, 32 k-points, spin-polarised, 4 steps): 5.3 min on 16 vCPUs (Intel Xeon)"}, {"method": "HSE06+D3", "program": "our DFT code", "qualified_as": {"net spin moment": "in its own antiferromagnetic order"}, "values": {"magnetic order": "antiferromagnetic", "net spin moment": 0.0, "spin moment of Mn": 4.24}, "vCPU_hours": 2.9, "longest_run": "Our DFT code, r²SCAN+rVV10 relaxation (8 atoms, 75 k-points, spin-polarised, 6 steps): 4.1 min on 4 vCPUs (Intel Xeon)"}, {"method": "HSEsol", "program": "our DFT code", "qualified_as": {"net spin moment": "in its own antiferromagnetic order"}, "values": {"magnetic order": "antiferromagnetic", "net spin moment": 0.0, "spin moment of Mn": 4.24}, "vCPU_hours": 3.0, "longest_run": "Our DFT code, HSEsol relaxation (8 atoms, 32 k-points, spin-polarised, 4 steps): 5.6 min on 16 vCPUs (Intel Xeon)"}, {"method": "PBE0", "program": "our DFT code", "qualified_as": {"net spin moment": "in its own antiferromagnetic order"}, "values": {"magnetic order": "antiferromagnetic", "net spin moment": 0.0, "spin moment of Mn": 4.3}, "vCPU_hours": 3.7, "longest_run": "Our DFT code, PBE0 relaxation (8 atoms, 32 k-points, spin-polarised, 4 steps): 4.5 min on 16 vCPUs (Intel Xeon)"}, {"method": "r²SCAN0", "program": "our DFT code", "qualified_as": {"net spin moment": "in its own antiferromagnetic order"}, "values": {"magnetic order": "antiferromagnetic", "net spin moment": 0.0, "spin moment of Mn": 4.36}, "vCPU_hours": 3.5, "longest_run": "Our DFT code, r²SCAN0 relaxation (8 atoms, 32 k-points, spin-polarised, 4 steps): 5.2 min on 16 vCPUs (Intel Xeon)"}, {"method": "r²SCANh", "program": "our DFT code", "qualified_as": {"net spin moment": "in its own antiferromagnetic order"}, "values": {"magnetic order": "antiferromagnetic", "net spin moment": 0.0, "spin moment of Mn": 4.25}, "vCPU_hours": 1.7, "longest_run": "Our DFT code, r²SCANh relaxation (8 atoms, 32 k-points, spin-polarised, 4 steps): 1.8 min on 16 vCPUs (Intel Xeon)"}]}, "without_a_value": [{"methods": ["r²SCAN-L in VASP"], "why": "Our set-up doesn't run it."}]}